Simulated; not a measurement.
{"formula": "MgAg2ZnIn", "space_group": "P3m1", "property": "plasma frequency and Fermi velocity", "method": {"name": "r²SCAN", "program": "The DFT code and BoltzTraP2 26.3.1", "known_error": "In our tests on 28 metals, its plasma frequencies missed the measured ones by 13% in the median and were mostly too high, most of all in the magnets Fe and FeSn, at 1.7 and 2.6 times the measured."}, "notes": ["BoltzTraP2 interpolated the bands from 231 irreducible k-points. The sums over the Fermi surface are at 300 K, without spin–orbit coupling. The plasma frequency is Drude's, unscreened. All electrons are taken to have one mean free path λ, which isn't calculated. Correlations that make electrons heavier are left out."], "structure": {"cell": {"a": 4.565, "c": 5.433}, "sites": [["Mg", "1a", 0, 0, 0], ["Ag", "1b", "1/3", "2/3", 0.1824], ["Ag", "1c", "2/3", "1/3", 0.9035], ["Zn", "1b", "1/3", "2/3", 0.6823], ["In", "1c", "2/3", "1/3", 0.4124]], "relaxed_in": "r²SCAN", "starting_structure": "a calculated one from the Alexandria database"}, "values": {"plasma_frequency_eV": 6.64, "rms_fermi_velocity_1e5_m_per_s": 11.6, "resistivity_times_mean_free_path_1e-16_ohm_m2": 13.2, "lowest_plasma_frequency_eV": 6.61, "highest_plasma_frequency_eV": 6.65, "resistivity_times_mean_free_path_along_best_axis_1e-16_ohm_m2": 12.9, "resistivity_times_mean_free_path_along_worst_axis_1e-16_ohm_m2": 13.4}, "ground_state": {"method": "r²SCAN", "program": "dft", "energy_above_hull_meV_per_atom": 46, "magnetic_order": "none"}, "notes_on_the_results": {"notes": ["The plasma frequency is 6.65 eV in the ab plane and 6.61 along c, with a root mean square of 6.64. On their own k-mesh, these sums have 0.25 states per eV and atom at the Fermi level.", "The resistivity times λ is 13.4 × 10⁻¹⁶ Ω m² in the ab plane and 12.9 along c, with a harmonic mean of 13.2."]}, "run_times": {"this_property": ["r²SCAN single point with band energies, 3 runs (5 atoms, 525 k-points): from 15 s (bands at 102 k-points) to 35 s (bands at 320 k-points) on 4 vCPUs (AMD EPYC), summing to 74 s.", "BoltzTraP2, band interpolation and Boltzmann transport, 2 runs (5 atoms, 4 bands): 10 s (231 irreducible k-points) and 11 s (102 irreducible k-points) on 4 vCPUs (Intel Xeon).", "Together these used 6.3 vCPU-minutes."]}}